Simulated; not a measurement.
{"formula": "W2CoB2", "space_group": "Immm", "property": "phonon spectrum", "method": {"name": "harmonic phonons by finite displacements in r²SCAN", "program": "The DFT code for the forces and phonopy 4.13 for the interpolation, with our own scripts for the force constants and sums", "known_error": "In our tests on crystals that r²SCAN makes metals without moments, the entropy at 298 K was typically 2% from the measured one and at worst 13% too low (13 crystals), the highest optical frequency at Γ, without any longitudinal shift, typically 4% and at worst 14% (14), and the zone's boundary wasn't tested."}, "notes": ["The force constants are from frozen waves at 12 distinct wavevectors, on a superlattice that is at least 11 Å across.", "The electrons are smeared by 0.15 eV, which weakens any anomaly that comes from the Fermi surface.", "The sums over the modes are given whether or not the crystal survives to each temperature, and leave out anharmonicity, thermal expansion and the electrons' part.", "The k-points can move a metal's low modes far: in our tests a denser mesh raised one by half in one metal, and made a large imaginary one real in another.", "An instability that the Fermi surface causes between the calculated wavevectors could be missed, as could a weak one to a uniform strain.", "The Debye temperature is that of a Debye spectrum with the same mean frequency, and can lie far from the usual one, which rests on the sound waves.", "The dispersion's lines are in the reciprocal axes of the conventional cell, and run from Γ up to the wave that doubles the primitive cell. A point with * is interpolated, which is least sure for the lowest branches, and can make a real mode imaginary.", "Wavevectors q are in the reciprocal axes of the conventional cell.", "The values leave out spin–orbit coupling."], "values": {"has_imaginary_modes": false, "highest_frequency_cm-1": 698, "optical_frequencies_at_gamma_cm-1": [171, 174, 204, 225, 270, 275, 465, 510, 518, 626, 638, 652], "frequencies_at_zone_boundary_cm-1": {"q = (0, 0, 1)": [133, 136, 148, 154, 159, 205, 216, 265, 278, 471, 532, 539, 620, 639, 646], "q = (0, 1/2, 1/2)": [138, 141, 149, 154, 170, 173, 209, 272, 290, 505, 517, 530, 600, 641, 644], "q = (1/2, 1/2, 0)": [145, 145, 150, 165, 182, 187, 199, 265, 271, 493, 502, 508, 626, 659, 698], "q = (1/2, 0, 1/2)": [148, 156, 158, 161, 180, 182, 244, 250, 279, 488, 501, 516, 606, 679, 690]}, "dispersion_cm-1": {"(ζ, 0, 0)": {"ζ = 0": [0, 0, 0, 171, 174, 204, 225, 270, 275, 465, 510, 518, 626, 638, 652], "ζ = 1/4*": [103, 105, 138, 170, 171, 192, 219, 257, 277, 473, 503, 511, 602, 660, 660], "ζ = 1/2": [150, 158, 161, 171, 180, 180, 238, 258, 278, 487, 501, 516, 611, 677, 690], "ζ = 3/4*": [139, 158, 162, 165, 166, 177, 249, 262, 272, 476, 526, 530, 624, 665, 666], "ζ = 1": [133, 136, 148, 154, 159, 205, 216, 265, 278, 471, 532, 539, 620, 639, 646]}, "(0, ζ, 0)": {"ζ = 0": [0, 0, 0, 171, 174, 204, 225, 270, 275, 465, 510, 518, 626, 638, 652], "ζ = 1/4*": [68, 74, 114, 170, 171, 195, 221, 270, 280, 482, 508, 524, 618, 640, 649], "ζ = 1/2": [115, 127, 158, 164, 167, 187, 213, 269, 288, 510, 514, 534, 600, 639, 644], "ζ = 3/4*": [137, 146, 146, 147, 162, 199, 213, 268, 287, 493, 521, 541, 621, 628, 645], "ζ = 1": [133, 136, 148, 154, 159, 205, 216, 265, 278, 471, 532, 539, 620, 639, 646]}, "(0, 0, ζ)": {"ζ = 0": [0, 0, 0, 171, 174, 204, 225, 270, 275, 465, 510, 518, 626, 638, 652], "ζ = 1/4*": [46, 49, 76, 169, 174, 197, 224, 272, 275, 467, 513, 519, 630, 636, 652], "ζ = 1/2": [87, 91, 138, 164, 172, 183, 220, 272, 276, 469, 520, 524, 631, 636, 651], "ζ = 3/4*": [118, 122, 156, 158, 165, 191, 217, 268, 277, 471, 528, 534, 624, 639, 648], "ζ = 1": [133, 136, 148, 154, 159, 205, 216, 265, 278, 471, 532, 539, 620, 639, 646]}}, "density_of_states": {"bin_width_cm-1": 40, "percent_of_modes": [0, 1, 3, 16, 20, 6, 12, 2, 0, 0, 0, 1, 15, 4, 0, 7, 10, 2]}, "mean_frequency_cm-1": 343, "mean_frequency_by_element_cm-1": {"W": 165, "Co": 256, "B": 565}, "debye_temperature_of_the_mean_frequency_K": 658, "widest_gap_cm-1": 175, "branch_groups": [{"branches": 9, "range_cm-1": [0, 290], "kinetic_energy_percent": {"W": 66, "Co": 32}}, {"branches": 3, "range_cm-1": [465, 541], "kinetic_energy_percent": {"B": 97}}, {"branches": 3, "range_cm-1": [598, 698], "kinetic_energy_percent": {"B": 98}}], "zero_point_energy_meV_per_atom": 63.8, "vibrational_free_energy_meV_per_atom": {"50 K": 64, "100 K": 62, "200 K": 53, "298 K": 36, "600 K": -53, "1000 K": -226}, "vibrational_entropy_J_per_K_mol_atoms": {"50 K": 0.9, "100 K": 4.7, "200 K": 13.2, "298 K": 20.2, "600 K": 35.3, "1000 K": 47.5}, "isochoric_heat_capacity_J_per_K_mol_atoms": {"50 K": 2.7, "100 K": 8.7, "200 K": 15.7, "298 K": 19.4, "600 K": 23.2, "1000 K": 24.3}, "isochoric_specific_heat_at_298_K_J_per_g_K": 0.216, "mean_on_site_force_constant_N_per_m": {"W": 324, "Co": 246, "B": 210}, "rms_displacement_along_one_axis_at_298_K_Å": {"W": 0.044, "Co": 0.051, "B": 0.063}, "rms_displacement_along_one_axis_at_0_K_Å": {"W": 0.024, "Co": 0.035, "B": 0.054}, "rms_displacement_by_axis_at_298_K_Å": {"W": {"a": 0.044, "b": 0.044, "c": 0.042}, "Co": {"a": 0.056, "b": 0.047, "c": 0.05}, "B": {"a": 0.057, "b": 0.065, "c": 0.066}}}, "structure": {"cell": {"a": 3.167, "b": 4.54, "c": 7.067}, "sites": [["W", "4i", 0, 0, 0.2988], ["Co", "2b", 0, 0.5, 0.5], ["B", "4g", 0, 0.2931, 0]], "relaxed_in": "r²SCAN", "starting_structure": "a measured one from the Crystallography Open Database"}, "ground_state": {"method": "r²SCAN", "program": "dft", "energy_above_hull_meV_per_atom": 0, "magnetic_order": "none"}, "notes_on_the_results": {"notes": ["The zone's boundary is listed only where a wave doubles the cell. The softest mode there has 99% of its kinetic energy on W, and moves the atoms mostly along b. W moves furthest."]}, "run_times": {"this_property": ["r²SCAN single point, 55 runs: from 12 s (5 atoms, 1,920 k-points) to 70 s (20 atoms, 480 k-points) on 16 vCPUs (AMD EPYC), summing to 34 min.", "phonopy, phonon spectrum and thermal properties from given force constants (5 atoms): 2 s on 4 vCPUs (AMD EPYC).", "phonopy, phonon density of states from given force constants (5 atoms): 2 s on 4 vCPUs (AMD EPYC).", "phonopy, phonon dispersion from given force constants (5 atoms): 2 s on 4 vCPUs (AMD EPYC).", "Together these used 9.2 vCPU-hours."]}}